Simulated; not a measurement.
{"formula": "TaW3", "space_group": "Immm", "property": "vacancy", "of": {"defect": "Ta vacancy", "ends_as": "W on Ta's site beside a vacancy of W", "charge": 0}, "method": {"name": "r²SCAN supercell, relaxed in a fixed cell", "program": "dft", "known_error": "In 25 pure metals the vacancy's energy was 0.3 eV from the measured one on average and up to 1.1 eV off; no alloy or metallic compound was checked, and of magnetic compounds only two oxides, whose O vacancies were 0.3 and 0.9 eV too high."}, "notes": ["It is in a supercell of 48 atoms that repeats every 9.6 Å.", "In the compound the chemical potential of Ta is at most its element's, and wherever it is lower, the vacancy costs less by as much.", "The values leave out spin–orbit coupling."], "structure": {"cell": {"a": 3.196, "b": 4.516, "c": 9.052}, "sites": [["Ta", "2a", 0, 0, 0], ["W", "2c", 0.5, 0.5, 0], ["W", "4j", 0.5, 0, 0.2535]], "relaxed_in": "r²SCAN", "starting_structure": "a calculated one from the Open Quantum Materials Database"}, "values": {"formation_energy_with_its_atom_put_in_its_element_eV": 4.42, "the_same_with_no_atom_moved_eV": 5.19, "element_as": "bcc Ta (space group Im-3m)", "change_of_net_moment_muB": 0.0}, "ground_state": {"method": "r²SCAN", "program": "dft", "energy_above_hull_meV_per_atom": 5, "magnetic_order": "none"}, "notes_on_the_results": {"notes": ["Relaxing moves the nearest atoms: 12 W by up to 2.75 Å inwards; 2 Ta by 0.02 Å inwards on average. One W atom moves into the empty site and leaves its own, so the defect is an antisite beside a vacancy of W. The distances that shorten by 0.4 Å or more, to under 3.6 Å, are 3 W–W from 3.21 to 2.75 Å, 3 W–W from 4.53 to 2.76 Å, 1 W–W from 5.53 to 2.78 Å, 1 Ta–W from 5.30 to 3.21 Å and 2 W–W from 5.28 to 3.18 Å.", "A learned potential (PET-OMat) gave DFT its first guess. It also pushed the atoms around this vacancy to look for other minima, and the lowest that it reached in that way led DFT to the form that counts. Such a search can miss a still lower one. Also relaxed: the same site from its first guess, 0.57 eV higher (its largest move is W's 0.05 Å). That comparison is only on the relaxation's coarser k-points."]}, "run_times": {"this_property": ["The learned potential PET-OMat, relaxations of a supercell with a vacancy (47 atoms, 1 defect position): 24 s on 16 vCPUs (AMD EPYC).", "r²SCAN relaxation in a fixed cell, 3 runs (3×3×3 k-mesh): from 31 s (47 atoms, 5 steps) to 72 s (48 atoms, 4 steps) on 16 vCPUs (AMD EPYC), summing to 2.8 min.", "r²SCAN single point, 6 runs: from 12 s (4 atoms, 2,160 k-points) to 2.6 min (47 atoms, 180 k-points) on 16 vCPUs (AMD EPYC), summing to 8.7 min.", "r²SCAN single point, 2 runs: 7 s (4 atoms, 324 k-points) and 56 s (47 atoms, 3×3×3 k-mesh) on 4 vCPUs (Intel Xeon).", "Together these used 3.2 vCPU-hours.", "Its runs, timed or not, include those on the perfect crystal, but not any shared ones behind its element's energy."]}}